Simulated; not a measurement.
{"material": "amorphous SiO₂/largely crystalline HfO₂ with an oxide layer of Tl", "family": "dipole layers between amorphous silica and largely crystalline hafnia", "design": {"dopant": "Tl", "codopant": null, "share": 50}, "added_cations_1e14_per_cm2": {"Tl": 7.26}, "method": "Learned potentials made this structure. NEP89 quenched the two films, and PET-MAD relaxed them, and then, with every mass set to 25 u, melted the middle of the stack at 5000 K, held it at 3200 K for 4.5 ps, cooled it to 1400 K in 9 ps and then to 100 K, and relaxed it. r²SCAN at 500 eV (PAW, Γ point, dipole correction) then relaxed it for up to 12 steps, towards 0.12 eV/Å. Atoms tagged 0 stayed where the potentials put them, and those tagged 2 moved as one body. The undoped stacks' and crystalline oxides' values were calculated beforehand in the DFT code, with the same PAW files. A threshold shift is the vacuum step of a blank, which is the same stack with a layer of HfO₂, less this stack's.", "check_against_measurements": "This method missed its check: for six elements, differences between mean shifts were 0.32 V off, where 0.25 was allowed and predicting no change gives 0.44. That supports a large change's direction, and not its size. The other quantities are unchecked. No measured shift was compared for Tl.", "limits": "There is no silicon channel, gate metal or fixed charge, and the layer was put at the interface by hand. The potentials have no explicit long-range electrostatics. PET-MAD's energies favour large dipoles more than r²SCAN's do, so it probably exaggerates differences between layers. The slab's free faces can set its gap. The melt's height is fixed by an assumed volume for each oxide, which the added thickness mostly repeats.", "note": "This is one small glass. Its step scatters from glass to glass by 0.6 to 1.2 V, depending on the layer, so only the mean of many is a prediction. A state's shares are as the DFT code divides it among the atoms, and another division would give other shares.", "zero_of_the_shifts": "The blank only adds HfO₂ to HfO₂, which should shift nothing, yet its vacuum step lies 0.26 ± 0.05 V from that of the stack with no layer, for an unknown cause. So the zero of these shifts is unsure by about that much, and those from the blank were mostly more negative than the measured ones.", "threshold_shift_of_all_cells_V": {"mean": -1.111, "standard_error": 0.082, "cells": 122, "mean_from_the_stack_with_no_layer": -0.859}, "r2SCAN": {"vacuum_step_hafnia_less_silica_eV": -0.294, "slab_gap_eV": 3.339, "highest_filled_state_shares": {"Si": 0.0, "O": 0.95, "Hf": 0.04, "Tl": 0.01}, "lowest_empty_state_shares": {"Si": 0.01, "O": 0.26, "Hf": 0.02, "Tl": 0.71}, "threshold_shift_V": -0.973, "largest_force_left_eV_per_angstrom": 0.107, "dopants": {"Tl": {"effective_coordination_number": 2.74, "oxygen_bond_angstrom": 2.541, "share_of_its_oxygens_on_Si": 0.45, "share_of_its_oxygens_on_Hf": 0.65}}, "Si_O_Si_bridges": 47, "oxygens_on_one_Si": 3, "O_O_bonds": 0}, "structure_from_the_learned_potentials": {"cell_angstrom": [10.5, 10.5, 29.0], "elements": "Si O Si O O O O O O Si O O Si O O O Si O O O Si O O O Si O O O O O Si O Si Si Si Si Si Si O O O O O Si Si O O O Si O O Si O Si Si O O Si O Si O O O O Si O O O O O Si O O O O Hf O O O O Hf O O Hf O Hf Hf O O O O O Hf O Hf O Hf O Hf Hf Hf O Hf O Hf O Hf O Hf O O Hf O O Hf O Hf O O O O O O Hf Hf Hf Hf O O O O Hf O O O O O O O O O Hf O O O Tl O Tl O Tl Tl Tl Tl Tl Tl O", "tags": "110101100111101110000000111110101111000111001001001010011001101110010001122221121222121211112112111212122211222112112211121112211222222211112212111111111111", "positions_angstrom": [[9.875, 8.752, 11.525], [9.327, 4.063, 11.056], [9.562, 9.841, 6.469], [4.567, 8.847, 14.991], [8.583, 8.67, 5.861], [8.22, 6.05, 12.259], [1.858, 1.408, 11.939], [3.155, 3.699, 8.025], [9.185, 4.072, 5.765], [3.442, 5.009, 11.333], [3.38, 0.771, 9.842], [9.299, 2.11, 12.766], [8.051, 7.832, 9.553], [2.905, 9.26, 7.757], [3.068, 8.379, 10.278], [5.618, 3.033, 9.985], [2.708, 9.708, 9.374], [1.441, 1.63, 7.46], [7.373, 2.01, 5.944], [2.531, 6.176, 7.474], [7.741, 3.559, 6.396], [5.068, 5.57, 7.754], [2.299, 7.861, 5.534], [6.284, 1.317, 8.216], [2.594, 2.037, 10.614], [1.406, 2.719, 9.737], [10.286, 10.228, 12.104], [4.944, 4.951, 11.992], [4.639, 6.416, 15.124], [8.574, 0.166, 7.486], [4.784, 7.572, 13.993], [7.752, 3.458, 8.051], [2.449, 7.819, 11.776], [6.919, 2.498, 9.115], [6.035, 4.07, 11.186], [8.442, 2.744, 11.61], [7.122, 0.737, 6.959], [2.515, 6.272, 5.857], [0.587, 4.054, 7.48], [0.677, 7.787, 11.579], [7.001, 3.286, 12.238], [3.627, 5.552, 9.845], [2.121, 0.061, 5.556], [1.067, 1.28, 5.891], [7.437, 7.481, 12.301], [4.037, 5.784, 5.38], [10.129, 0.573, 5.557], [1.245, 10.107, 10.031], [3.575, 5.255, 8.309], [0.416, 9.106, 6.981], [8.944, 6.444, 9.654], [7.108, 8.424, 6.56], [6.976, 5.023, 10.282], [5.492, 5.781, 6.194], [1.964, 9.177, 6.431], [9.158, 8.911, 10.062], [2.279, 9.416, 12.482], [1.657, 3.068, 8.196], [7.347, 8.009, 8.12], [8.461, 5.398, 10.777], [6.937, 7.803, 10.773], [6.373, 9.893, 6.401], [2.33, 6.016, 11.904], [3.206, 3.375, 11.321], [1.317, 10.41, 11.658], [0.985, 2.749, 5.182], [1.237, 5.369, 5.309], [8.003, 1.974, 10.234], [6.233, 7.219, 5.928], [6.572, 4.59, 5.868], [0.334, 4.105, 5.879], [3.858, 7.636, 12.698], [3.427, 9.834, 17.334], [2.336, 8.245, 21.997], [0.573, 3.311, 23.813], [4.085, 7.131, 22.284], [5.831, 5.725, 21.798], [6.273, 0.353, 16.057], [4.119, 1.95, 20.241], [7.589, 0.504, 23.749], [5.794, 9.677, 19.941], [4.081, 3.315, 23.811], [0.58, 0.502, 23.755], [4.079, 1.88, 22.286], [8.683, 8.475, 12.632], [0.585, 7.128, 22.291], [9.023, 5.397, 19.647], [7.577, 3.314, 23.808], [8.707, 1.365, 17.659], [5.936, 8.776, 18.105], [1.842, 4.772, 18.823], [0.323, 6.924, 20.218], [9.328, 4.464, 23.386], [2.896, 6.892, 17.392], [5.837, 2.792, 19.384], [2.324, 0.468, 21.801], [7.542, 10.237, 17.494], [9.435, 6.56, 18.149], [2.202, 6.658, 19.309], [2.327, 4.463, 23.386], [2.274, 10.256, 19.032], [5.829, 2.996, 21.991], [9.703, 8.52, 19.075], [4.078, 5.755, 23.752], [0.575, 1.878, 22.284], [4.091, 8.563, 23.812], [4.511, 7.903, 16.858], [4.456, 4.329, 19.653], [5.83, 4.465, 23.38], [7.585, 8.564, 23.81], [5.836, 8.248, 21.989], [5.728, 5.933, 19.546], [2.545, 1.668, 18.152], [9.328, 5.724, 21.805], [2.521, 3.09, 19.635], [3.864, 9.633, 20.01], [9.338, 9.716, 23.382], [9.339, 8.246, 21.997], [0.808, 2.16, 20.224], [1.354, 8.457, 18.589], [4.046, 7.01, 20.127], [0.59, 8.561, 23.818], [9.606, 3.597, 18.992], [4.594, 1.07, 16.861], [9.415, 1.563, 19.535], [7.58, 1.88, 22.28], [5.838, 9.713, 23.381], [6.335, 7.6, 13.434], [9.116, 9.025, 17.19], [5.832, 0.471, 21.798], [7.576, 5.756, 23.758], [7.585, 7.131, 22.285], [4.082, 0.504, 23.754], [2.326, 2.992, 22.001], [9.334, 0.471, 21.794], [2.321, 5.72, 21.802], [0.142, 10.391, 19.285], [5.884, 0.743, 18.703], [7.127, 4.467, 19.308], [3.636, 1.532, 15.213], [0.579, 5.753, 23.763], [2.336, 9.714, 23.386], [8.006, 9.723, 19.506], [9.327, 2.998, 21.992], [7.566, 1.969, 20.239], [8.631, 0.302, 14.21], [5.556, 6.271, 17.612], [2.995, 4.646, 16.243], [5.254, 2.895, 17.445], [0.482, 7.787, 16.09], [1.533, 0.804, 15.598], [6.514, 4.776, 16.02], [4.788, 0.386, 13.416], [9.65, 3.496, 16.674], [0.634, 3.726, 13.136], [7.549, 6.929, 20.166]]}, "structure_after_r2SCAN": {"cell_angstrom": [10.5, 10.5, 29.0], "elements": "Si O Si O O O O O O Si O O Si O O O Si O O O Si O O O Si O O O O O Si O Si Si Si Si Si Si O O O O O Si Si O O O Si O O Si O Si Si O O Si O Si O O O O Si O O O O O Si O O O O Hf O O O O Hf O O Hf O Hf Hf O O O O O Hf O Hf O Hf O Hf Hf Hf O Hf O Hf O Hf O Hf O O Hf O O Hf O Hf O O O O O O Hf Hf Hf Hf O O O O Hf O O O O O O O O O Hf O O O Tl O Tl O Tl Tl Tl Tl Tl Tl O", "tags": "110101100111101110000000111110101111000111001001001010011001101110010001122221121222121211112112111212122211222112112211121112211222222211112212111111111111", "positions_angstrom": [[9.897, 8.749, 11.48], [9.349, 4.084, 11.001], [9.562, 9.841, 6.469], [4.529, 9.034, 14.798], [8.583, 8.67, 5.861], [8.21, 6.048, 12.242], [1.871, 1.406, 11.917], [3.155, 3.699, 8.025], [9.185, 4.072, 5.765], [3.456, 5.025, 11.338], [3.39, 0.797, 9.81], [9.358, 2.126, 12.72], [8.061, 7.845, 9.547], [2.905, 9.26, 7.757], [3.075, 8.401, 10.222], [5.638, 3.042, 9.984], [2.722, 9.744, 9.356], [1.441, 1.63, 7.46], [7.373, 2.01, 5.944], [2.531, 6.176, 7.474], [7.741, 3.559, 6.396], [5.068, 5.57, 7.754], [2.299, 7.861, 5.534], [6.284, 1.317, 8.216], [2.605, 2.052, 10.611], [1.407, 2.727, 9.734], [10.296, 10.227, 12.061], [4.963, 4.952, 11.978], [4.526, 6.594, 15.028], [8.574, 0.166, 7.486], [4.776, 7.703, 13.884], [7.752, 3.458, 8.051], [2.474, 7.837, 11.713], [6.929, 2.492, 9.119], [6.066, 4.087, 11.175], [8.494, 2.766, 11.576], [7.122, 0.737, 6.959], [2.515, 6.272, 5.857], [0.587, 4.054, 7.48], [0.698, 7.789, 11.497], [7.059, 3.321, 12.21], [3.61, 5.564, 9.842], [2.121, 0.061, 5.556], [1.067, 1.28, 5.891], [7.453, 7.493, 12.288], [4.037, 5.784, 5.38], [10.129, 0.573, 5.557], [1.255, 10.138, 9.995], [3.575, 5.255, 8.309], [0.416, 9.106, 6.981], [8.956, 6.461, 9.638], [7.108, 8.424, 6.56], [6.98, 5.049, 10.253], [5.492, 5.781, 6.194], [1.964, 9.177, 6.431], [9.164, 8.935, 10.027], [2.267, 9.405, 12.455], [1.657, 3.068, 8.196], [7.347, 8.009, 8.12], [8.47, 5.41, 10.755], [6.95, 7.819, 10.761], [6.373, 9.893, 6.401], [2.357, 6.044, 11.923], [3.208, 3.394, 11.311], [1.327, 10.416, 11.624], [0.985, 2.749, 5.182], [1.237, 5.369, 5.309], [8.022, 1.972, 10.22], [6.233, 7.219, 5.928], [6.572, 4.59, 5.868], [0.334, 4.105, 5.879], [3.936, 7.689, 12.538], [3.211, 10.107, 17.085], [2.107, 8.666, 21.824], [0.344, 3.732, 23.639], [3.856, 7.552, 22.111], [5.601, 6.146, 21.625], [5.999, 0.696, 15.916], [3.918, 2.389, 20.079], [7.36, 0.925, 23.576], [5.507, 10.118, 19.792], [3.852, 3.736, 23.638], [0.35, 0.923, 23.582], [3.85, 2.301, 22.113], [8.724, 8.46, 12.597], [0.356, 7.549, 22.118], [8.809, 5.701, 19.508], [7.348, 3.735, 23.635], [8.529, 1.642, 17.483], [5.679, 9.157, 18.006], [1.563, 5.102, 18.708], [0.089, 7.304, 20.044], [9.098, 4.885, 23.212], [2.786, 7.154, 17.266], [5.607, 3.203, 19.188], [2.094, 0.889, 21.628], [7.285, 10.57, 17.342], [9.233, 6.798, 17.97], [1.989, 6.991, 19.134], [2.098, 4.884, 23.213], [2.002, 10.53, 18.758], [5.6, 3.417, 21.818], [9.447, 8.841, 18.938], [3.848, 6.176, 23.579], [0.346, 2.299, 22.11], [3.862, 8.984, 23.639], [4.361, 8.185, 16.704], [4.24, 4.757, 19.407], [5.601, 4.886, 23.207], [7.355, 8.985, 23.637], [5.606, 8.669, 21.816], [5.527, 6.346, 19.396], [2.37, 1.961, 17.982], [9.099, 6.145, 21.632], [2.262, 3.403, 19.461], [3.576, 10.058, 19.815], [9.109, 10.137, 23.208], [9.109, 8.667, 21.824], [0.56, 2.486, 20.032], [1.098, 8.727, 18.328], [3.835, 7.422, 19.952], [0.36, 8.982, 23.645], [9.337, 3.893, 18.829], [4.302, 1.46, 16.712], [9.152, 1.831, 19.398], [7.351, 2.301, 22.106], [5.609, 10.134, 23.208], [6.363, 7.654, 13.427], [8.792, 9.261, 17.063], [5.603, 0.892, 21.625], [7.347, 6.177, 23.584], [7.356, 7.552, 22.112], [3.852, 0.925, 23.581], [2.097, 3.413, 21.827], [9.104, 0.892, 21.621], [2.092, 6.141, 21.629], [-0.095, 10.659, 19.164], [5.637, 1.15, 18.519], [6.909, 4.857, 19.184], [3.439, 1.688, 14.973], [0.35, 6.174, 23.589], [2.107, 10.134, 23.213], [7.776, 10.16, 19.351], [9.098, 3.419, 21.819], [7.32, 2.356, 20.065], [8.656, 0.342, 14.149], [5.523, 6.674, 17.452], [2.905, 4.911, 16.124], [5.013, 3.292, 17.227], [-0.277, 7.549, 15.923], [1.662, 0.196, 15.106], [6.478, 5.097, 15.961], [5.084, 0.689, 13.49], [9.685, 3.692, 16.582], [0.724, 3.704, 13.194], [7.391, 7.339, 19.983]]}, "run_times": ["melt and quench of 2 cells with the learned potential PET-MAD, 64 runs (156 atoms): 1,839 to 5,260 s each on 4 vCPUs (AMD EPYC, Intel Xeon).", "r²SCAN relaxation, 122 runs (156 atoms): 89 to 1,435 s each on 16 vCPUs (AMD EPYC, Intel Xeon).", "HSE06 single point, 4 runs (156 atoms): 441 to 870 s each on 16 vCPUs (AMD EPYC, Intel Xeon)."]}